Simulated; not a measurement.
{"formula": "Mg(NH3)2Cl2", "space_group": "C2/m", "property": "self-trapping of a carrier as a small polaron", "of": {"carrier": "electron"}, "method": {"name": "r²SCAN+rVV10 supercell at one k-point, searched from several distortions in PBEsol, with the carrier's self-interaction avoided by taking its energy from an orbital of the distorted, neutral cell and its forces from a run with a twentieth of it", "program": "VASP 6.6.1, with our DFT code for the permittivities", "known_error": "In 34 cases in oxides and halides, of which only three were free holes, it agreed with measurement on whether a carrier traps itself."}, "notes": ["A starting distortion around a single atom was calculated for H, and for no other element.", "Only a few of the crystal's bonds and sites were distorted, so a trap elsewhere isn't ruled out.", "The remaining notes are on the crystal's structure and ground state.", "The gap in r²SCAN+rVV10 is typically 20 to 30% too narrow, by our tests."], "caution": "Some of these results are doubtful; see the notes after them.", "structure": {"cell": {"a": 8.066, "b": 8.049, "c": 3.724, "beta": 90.97}, "sites": [["Mg", "2a", 0, 0, 0], ["N", "4i", 0.2654, 0, 0.0079], ["H", "4i", 0.316, 0, 0.7599], ["H", "8j", 0.1851, 0.3989, 0.8645], ["Cl", "4h", 0, 0.2162, 0.5]], "relaxed_in": "r²SCAN+rVV10", "starting_structure": "a calculated one from the Materials Project"}, "values": {"trapping_energy_eV": 0.0}, "ground_state": {"method": "r²SCAN+rVV10", "program": "our DFT code", "energy_above_hull_meV_per_atom": 0, "magnetic_order": "none"}, "notes_on_the_results": {"notes": ["The perfect crystal gains by a distortion that a defect or a carrier set off in another calculation, so it is probably unstable at 0 K, and these numbers are for the undistorted form.", "The supercell has 88 atoms, and its images lie 10.9 Å apart. In that cell, at one mean-value k-point, away from Γ, VASP relaxed three starting distortions with PBEsol, in which none bound the electron, and then the likeliest of them with r²SCAN+rVV10. In r²SCAN+rVV10, at that k-point, the undistorted cell's lowest empty orbital is 40% on N, 36% on Cl, 14% on H and 10% on Mg, counting only what lies within spheres about the atoms, which would miss much of it if it is s-like.", "No self-trapped electron was found. From the likeliest starting structure it spread too far to count as localised in both functionals, even when the forces that it exerts on the atoms were artificially increased. So the trapping energy is given as 0. A large polaron, wider than the cell, isn't ruled out.", "The remaining notes are on the crystal's structure and ground state.", "The crystal's relaxation began in space group C2 with 11 atoms in the primitive cell, and ended within 0.03 Å of the higher symmetry of space group C2/m."]}, "run_times": {"this_property": ["Our DFT code, r²SCAN single point, 2 runs (11 atoms): 6 s (72 k-points) and 12 s (320 k-points) on 4 vCPUs (Intel Xeon).", "Our DFT code, r²SCAN single point with band energies, 2 runs (11 atoms, 72 k-points): 7 s (bands at 5 k-points) and 11 s (bands at 151 k-points) on 4 vCPUs (Intel Xeon).", "Our DFT code, r²SCAN DFPT Γ-point phonons, permittivity and Born charges with their ground state (11 atoms, 72 k-points, further k-points of its own for the field's response): 19 s on 16 vCPUs (Intel Xeon)."]}}